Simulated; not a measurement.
{"formula": "Ce2SbS5Br", "space_group": "P2_1/c", "property": "magnetic ordering temperature, exchange couplings and magnons", "method": {"name": "r²SCAN linear response, with a classical Monte Carlo", "program": "The DFT code and UppASD 6.0.2", "known_error": "Our tests had too few crystals with such spins to give its error."}, "notes": ["These values belong to the calculated collinear order, which may well not be the real one, and another order would have others.", "The spins are turned slightly, with all the electrons free to relax, and the energy is mapped on E = −Σ J e·e over pairs of unit vectors, so a positive J favours parallel spins.", "The response is on a k-mesh of 18 points, with 732 empty bands and a smearing of 0.05 eV.", "The Curie–Weiss temperature is much rougher than an ordering temperature, and can have the wrong sign where couplings compete.", "With the same couplings, quantum spins S would have mean-field and Curie–Weiss temperatures (S + 1)/S times as large as these classical ones.", "An element's sites are numbered as they come in the structure.", "The remaining notes are on the crystal's structure and ground state.", "r²SCAN leaves the 4f electron of trivalent Ce at the Fermi level, which can make an insulator a metal. A partly filled 4f shell has several states in r²SCAN, and a calculation can end in one that is up to 0.1 eV per atom above the lowest.", "Beside the open 4f shell of trivalent Ce, Eu or Yb, the gap in r²SCAN usually opens at the 4f levels, and was 4 to 8 times too narrow in our tests on five oxides.", "r²SCAN can choose the wrong magnetic order, or give one to a crystal that really has none."], "caution": "Some of these results are doubtful; see the notes after them.", "values": {"curie_temperature_K": null}, "structure": {"cell": {"a": 5.542, "b": 17.829, "c": 8.906, "beta": 90.05}, "sites": [["Ce", "4e", 0.241, 0.1977, 0.3449], ["Ce", "4e", 0.2512, 0.0301, 0.7777], ["Sb", "4e", 0.2963, 0.6691, 0.4829], ["S", "4e", 0.0636, 0.1734, 0.6565], ["S", "4e", 0.2468, 0.5425, 0.5736], ["S", "4e", 0.2551, 0.6414, 0.2147], ["S", "4e", 0.259, 0.1547, 0.0203], ["S", "4e", 0.438, 0.1736, 0.6554], ["Br", "4e", 0.2481, 0.0279, 0.4038]], "relaxed_in": "r²SCAN", "starting_structure": "a calculated one from the Materials Project"}, "ground_state": {"method": "r²SCAN", "program": "dft", "energy_above_hull_meV_per_atom": 7, "magnetic_order": "ferromagnetic", "kind_of_order_is_decided_in_this_method": false}, "notes_on_the_results": {"notes": ["Because of the f moments of Ce, none of the figures below is given as a value.", "In this calculation it is an insulator. Its spins are Ce1 1.00 and Ce2 1.00 μB, as the DFT code shares out the whole cell's spin among its atoms, which gives them much of what they induce around them. Spin–orbit coupling is left out, and the functional describes the f moments of Ce badly, so what follows may be far from the truth.", "The chief couplings in meV, each with the first atom's number of such neighbours: Ce1–Ce1 +0.14 (2 at 4.83 Å), +0.04 (2 at 5.54 Å); Ce1–Ce2 +0.06 (1 at 4.88 Å), +0.03 (1 at 4.88 Å), +0.14 (1 at 5.01 Å), −0.05 (1 at 5.87 Å); Ce2–Ce2 +0.05 (2 at 5.54 Å).", "All of one atom's couplings add up to: Ce1 +0.58, Ce2 +0.32 meV. The model fades them out between 7 and 14 Å, and each sum is of the faded ones, though the chief couplings are given whole.", "Cooled in UppASD, the model ends in a spiral with a period of about 43 Å, under 0.01 meV per spin below this order. That gain is 1.2% of the cooled state's energy. In that state the Ce1–Ce1 pairs at 4.83 Å that are parallel in this order have a mean cosine of +0.81, and the Ce1–Ce2 pairs at 5.87 Å that are parallel in this order have a mean cosine of +0.04.", "In a classical Monte Carlo (UppASD) the cooled state orders at 1.0 K, against 1.9 K in mean field. That state isn't the collinear order that was calculated. Couplings from small turns may not hold so far from the calculated order, so they suggest only that turning some spins would lower it. The Curie–Weiss temperature is +1.7 K for these classical spins.", "In our tests this response put near neighbours' couplings up to about 4 meV too far in favour of the order that it started from. With couplings as weak as these, that can decide whether the order is stable, and raise its temperature and its magnons' energies and speeds.", "The remaining notes are on the crystal's structure and ground state.", "The crystal's relaxation began in space group Pnma with 36 atoms in the primitive cell, and didn't keep that symmetry.", "The magnetic order is undecided, since no other order was obtained on this structure."]}, "run_times": {"this_property": ["r²SCAN single point, with its SCF unconverged (72 atoms, 12 k-points, spin-polarised, light settings): 17 min on 16 vCPUs (Intel Xeon).", "r²SCAN single point (72 atoms, 12 k-points, spin-polarised, light settings): 53 min on 32 vCPUs (Intel Xeon).", "r²SCAN single point with exchange couplings (72 atoms, 18 k-points, spin-polarised): 1.9 h on 32 vCPUs (Intel Xeon).", "UppASD, classical Heisenberg Monte Carlo temperature scan with the model's ground state (16 spins and 784 couplings per cell, supercells of some thousands of spins): 3.6 min on 16 vCPUs (Intel Xeon).", "Together these used 94 vCPU-hours."]}}